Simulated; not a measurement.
{"formula": "AgAuO2", "space_group": "Pmna", "property": "orbital make-up of the electronic states", "method": {"name": "r²SCAN, with Löwdin's projections of the states", "program": "our DFT code", "known_error": "In our tests on 61 crystals, our DFT code and VASP agreed within 0.05 eV on a centre and 1 point on a share nine times in ten, but another choice of orbitals often changes a share by 10 to 60% of itself, and typically moves a centre by 0.1 eV, or by 0.3 for an early metal's d and 0.7 for a metal's p."}, "notes": ["Our DFT code projects the states on free atoms' orbitals, made orthogonal by Löwdin's method, and our own script averages over energy, so counts and shares are approximate.", "A shell's centre is the mean energy of the middle 80% of its filled states, over all its element's atoms, and its marks are the means around their 10% and 90% points. Its count includes its share of the bonds, so a formally empty shell has one too.", "What a shell has below the lowest energy that is counted, as in the 2s bands of N, O and F, is left out, so its count can be short.", "Energies are from the valence-band top, and states are counted down to −12 eV. A shell may have gaps between its marks, so its centre is a mean and needn't be a level. Weight in a distant band can pull a mark far out, and the centre too.", "The shares of the highest filled and the lowest empty state are means over any states that are degenerate with them. Those within 0.3 eV can differ, since a flatter band nearby can outweigh that state.", "The rest of the states lies in shells that aren't named, such as most elements' outer s, or in no orbital, as between the atoms. Most metals' empty p shells aren't projected on, so their neighbours' counts and shares take in part of that weight.", "These states are calculated without spin–orbit coupling, which would split Au 5d.", "The remaining notes are on the crystal's structure and ground state.", "r²SCAN puts Cu's and Ag's filled d levels too high, so such a compound's gap is typically 0.8 to 1.5 eV too narrow, and can close."], "caution": "The crystal's structure or ground state is in some doubt; see the notes after the results.", "structure": {"cell": {"a": 5.416, "b": 5.383, "c": 4.022}, "sites": [["Ag", "2a", 0, 0, 0], ["Au", "2c", 0.5, 0.5, 0], ["O", "4g", 0.25, 0.2986, 0.25]], "relaxed_in": "r²SCAN", "starting_structure": "a calculated one from the Alexandria database"}, "values": {"filled_shells": {"Ag 4d": {"electrons_per_atom": 9.8, "centre_eV": -2.78, "lower_mark_eV": -4.4, "upper_mark_eV": -1.3}, "Au 5d": {"electrons_per_atom": 8.8, "centre_eV": -4.77, "lower_mark_eV": -7.5, "upper_mark_eV": -2.2}, "O 2p": {"electrons_per_atom": 5.0, "centre_eV": -4.33, "lower_mark_eV": -7.5, "upper_mark_eV": -1.2}}, "shares_within_0.3_eV_of_the_valence_band_top_percent": {"O 2p": 55, "Ag 4d": 39, "Au 5d": 5, "the rest": 1}, "shares_within_0.3_eV_of_the_conduction_band_bottom_percent": {"Au 5d": 37, "O 2p": 36, "Ag 4d": 5, "the rest": 22}, "shares_of_the_highest_filled_state_percent": {"O 2p": 58, "Ag 4d": 36, "Au 5d": 5}, "shares_of_the_lowest_empty_state_percent": {"Au 5d": 39, "O 2p": 31, "Ag 4d": 5, "the rest": 25}}, "ground_state": {"method": "r²SCAN", "program": "our DFT code", "energy_above_hull_meV_per_atom": 13, "magnetic_order": "none"}, "notes_on_the_results": {"notes": ["The remaining notes are on the crystal's structure and ground state.", "The crystal lies 13 meV per atom above another structure of this formula, one from the Materials Project in space group P2_1/c."]}, "run_times": {"this_property": ["Our DFT code, r²SCAN single point with density of states (8 atoms, 252 k-points, 1,540-point k-mesh for the density of states): 12 s on 16 vCPUs (AMD EPYC)."]}}